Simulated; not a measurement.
{"formula": "SrCu2F8", "space_group": "I422", "property": "spin–orbit splittings at the band edges", "method": {"name": "r²SCAN with spin–orbit coupling", "program": "dft", "known_error": "In our tests on 11 semiconductors with no atom heavier than tellurium, r²SCAN's split-off energies were typically 5% under the measured ones (in Carrier and Wei, arXiv:cond-mat/0403409), while its gaps are usually too narrow, and its spin splittings have had only one test against measurement (Sakano et al., arXiv:1205.3005)."}, "notes": ["The bands, and so the gap, were made self-consistent with spin–orbit coupling, with no atom moved.", "Coordinates of k are in the reciprocal axes of the conventional cell.", "The remaining notes are on the crystal's structure and ground state.", "In our tests on oxides and fluorides of Cu or Ag that is beyond divalent, the gap in r²SCAN was typically 45 to 65% narrower than HSE06's, which may itself be too wide."], "caution": "The crystal's structure or ground state is in some doubt; see the notes after the results.", "values": {"r²SCAN_gap_without_the_coupling_eV": 1.87, "r²SCAN_gap_with_the_coupling_eV": 1.85, "valence_top_at": "zone-boundary point k = (0, 0, 1)", "conduction_bottom_at": "zone-boundary point k = (0.5, 0.5, 0)", "valence_spin_splitting_meV": 0, "valence_spin_splitting_coefficient_α_eV_Å": "under 0.05", "conduction_spin_splitting_meV": 0, "conduction_spin_splitting_coefficient_α_eV_Å": "under 0.05"}, "structure": {"cell": {"a": 5.426, "c": 10.891}, "sites": [["Sr", "2a", 0, 0, 0], ["Cu", "4d", 0, 0.5, 0.25], ["F", "16k", 0.1596, 0.3334, 0.8626]], "relaxed_in": "r²SCAN", "starting_structure": "a calculated one, made by putting other elements into a structure from the Materials Project or the Crystallography Open Database and relaxing it with the learned potential PET-OMat"}, "ground_state": {"method": "r²SCAN", "program": "dft", "energy_above_hull_meV_per_atom": 61, "magnetic_order": "none"}, "notes_on_the_results": {"notes": ["Without the coupling, neither edge is a threefold level that lies clear of the other bands, so no split-off energy is given.", "Spins at the valence edge: the band's two branches lie within 1 meV of each other. Near the zone-boundary point k = (0, 0, 1) they have no splitting that is linear in k, or one with a coefficient under 0.05 eV Å.", "Spins at the conduction edge: the band's two branches lie within 1 meV of each other. Near the zone-boundary point k = (0.5, 0.5, 0) they have no splitting that is linear in k, or one with a coefficient under 0.05 eV Å.", "The remaining notes are on the crystal's structure and ground state.", "Another structure of this formula, one from Alexandria in space group C2, lies 7 meV per atom below the crystal."]}, "run_times": {"this_property": ["r²SCAN+SOC single point with band energies (11 atoms, 75 k-points, with a search for the band edges over many further k-points): 21 s on 16 vCPUs (AMD EPYC)."]}}